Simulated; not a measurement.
{"property": "formation energy and charge levels of a defect in a 2D semiconductor or insulator", "host": "monolayer SnS₂ (1T)", "formula": "SnS2", "defect": "an adatom of Pb", "symbol": "Pb_ad", "series": ["Adatoms on monolayer SnS₂, with what is put in changing", "Monolayers with Pb as an adatom, with the host changing"], "method": "Plane-wave PAW DFT in our DFT code, on a free-standing monolayer that repeats only in its plane, with no symmetry and no vibrations. r²SCAN+rVV10 made 94 rough relaxations in a cell of 36 sites at one k-point, from different sites, remade bonds, random moves and net spins, and from the lowest neutral shapes among 120 relaxations in a learned potential. The search had no starts from the learned potential PET-MAD. In 3,051 other cases its starts gave a neutral form over 0.1 eV (4% of a typical gap) below the other first starts' in 1.0%, and such a form of another defect in 2.4%. That test covered only neutral states. r²SCAN+rVV10 relaxed the lowest few at each charge in the main cell of 108 sites at Γ, and HSE06, which has no dispersion here, relaxed the lowest few of those, and each charge's shape at the next. r²SCAN+rVV10 also tried HSE06's lowest. rev-vdW-DF2 relaxed only r²SCAN+rVV10's lowest, or failing that HSE06's. Each of these three functionals has its own lattice, which is held. Forces were brought under 0.025 eV/Å. The charges from −2 to +2 were tried. The screened hybrid is a single point on HSE06's structure. It is r²SCAN with a share of exact exchange that follows the sheet's calculated screening, from 13% at short range to 100% at long range. Spin–orbit coupling is only in the values that name it, which are single points with any moment along the normal. Each listed charge's lowest state in the main cell was tested by our DFT code's search for lower electronic states. A charged cell is corrected to a lone defect by our own form of the dielectric-slab correction (after Komsa and others, Phys. Rev. X 4, 031044), with r²SCAN+rVV10's static polarisabilities and the far atoms' potentials. VASP 6.6.1 repeated r²SCAN+rVV10's structures as single points.", "lab_check_and_known_error": "This kind missed its lab check for levels, sites and ionisation energies, and passed it for the type of doping. The levels were measured by tunnelling in Mo and W dichalcogenides on substrates, while these sheets are free, and are themselves uncertain by 0.1 to 0.35 eV. With spin–orbit shifts added, HSE06's one-electron levels missed 21 measured depths by 0.30 eV on average (14% of the gap, against a mark of 10%), mostly by being shallower, and ordered 87% of clearly different pairs rightly. Its charge transition levels missed 12 by 0.29 eV (15%), the screened hybrid's by 0.27 (14%), and both ordered only 55% rightly. HSE06 had the measured type of doping in 24 of 26 cases, and the site, shape or spin in 10 of 14, some of them measured on thicker crystals, and two hosts' ionisation energies missed by 3% on average. Before doubtful measurements were set aside those were 25 of 29, 10 of 15 and, for three hosts, 6%. No formation energy was checked against a measurement. In r²SCAN+rVV10, and mostly in Mo and W dichalcogenides, a cell about twice as large moved formation energies and levels by 0.02 eV on average (under 1% of the mean energy or gap), though a shallow carrier's can move by 0.2. In that functional VASP repeated 49 formation energies to 0.02 eV on average (0.7% of their mean size), and 99 levels to under 0.01 eV (0.3% of the gap). In 59 cases from across this kind, a search with three times the starts found an HSE06 state that was over 0.1 eV lower (4% of a typical gap) at 10 of 195 charges, by up to 0.85 eV, though at none in a Mo or W dichalcogenide.", "definitions": "A defect counts as named while its guests stay near their sites and no other atom leaves its own by most of a bond. Other defects of the same atoms, such as swaps, weren't searched in full. Charge transition levels are thermodynamic, between the lowest shapes and spins found at each charge, and include the weakly screened energy of charging a sheet in vacuum. Of the band gaps, only the screened hybrid's and G₀W₀'s have that energy too, so a level just beyond another method's edge (a negative depth) can be inside a free sheet's gap. The screened hybrid's depths can be a few tenths of an eV too large, as its gap is mostly wider than G₀W₀'s and lacks spin–orbit coupling. A substrate or a dielectric would narrow the gap, and make donors and acceptors shallower. A carrier spreads over the cell if its mean weight on the outer half of the atoms is over 60% of that on all. A charge that is only such a carrier isn't counted, and a method that doesn't hold a charge has no value for its levels. A defect that is positive at mid-gap acts as a donor, and one that is negative as an acceptor, while a neutral one may still be a deep trap. There two charges are given where a level lies within 0.1 eV, and a neutral defect's spread carrier counts as given up. The screening length is 2π times the in-plane polarisability. One-electron levels are Kohn–Sham eigenvalues above that method's valence band, aligned by the far atoms with no charge correction. They're among the ten bands on either side of the last filled one, less those that spread over the cell. Without spin or spin–orbit coupling each holds two electrons. HSE06's solid reservoirs have r²SCAN+rVV10's cells, which are scaled to its own minimum unless they hold layers, chains or molecules. In a limit that is rich in one of the host's elements, the monolayer sets the other's, and no further compound is considered. A method in which the monolayer is unstable against its elements has no such limits. Heights count from the bent sheet, and nearest atoms are in Å from the defect's middle, with z along the normal. Moments are Hirshfeld's. A small v is a vacancy.", "notes": ["Pb_ad(0) is counted, in r²SCAN+rVV10 and the runs that start from it, with another shape. There: One Pb lies 1.79 Å beyond the sheet's outer plane of atoms, in line with a site of S on the sheet's far side along the normal, with 3 S at 2.70 Å.", "At the charge -1, r²SCAN+rVV10 didn't hold a further electron at the defect.", "At the charge -2, r²SCAN+rVV10 didn't hold a further electron at the defect."], "host_values": {"lattice_constants_Å": {"HSE06": [3.66], "r²SCAN+rVV10": [3.655], "rev-vdW-DF2": [3.683]}, "bonds_in_HSE06_Å": {"Sn–S": [2.56]}, "band_gap_eV": {"HSE06": 2.52, "screened hybrid": 3.58, "r²SCAN+rVV10": 1.95, "rev-vdW-DF2": 1.48, "r²SCAN+rVV10 with spin–orbit coupling": 1.96, "G₀W₀ from r²SCAN, on HSE06's structure": 3.38}, "valence_band_from_the_vacuum_eV": {"HSE06": -7.44, "screened hybrid": -8.03, "r²SCAN+rVV10": -7.11, "rev-vdW-DF2": -6.95, "r²SCAN+rVV10 with spin–orbit coupling": -7.11}, "static_screening_length_in_r²SCAN+rVV10_Å": 46.2, "carriers_trapped_by_the_perfect_sheet": {"about": "In the same cells and methods, the sheet with no defect was searched for a pair of holes or of electrons that traps itself, from joined atoms and broken bonds, and in HSE06 for a single carrier, from a few distortions. A positive depth means that they are lower trapped than in the band, and a negative one that the state is metastable. No barrier to trapping was calculated, and none of this was checked against a measurement.", "states": [{"carriers": "two holes", "structure_in_HSE06": "Of the host's atoms, these have drawn together: S–S from 3.66 to 2.11 Å. Of the host's atoms, these have drawn apart: S–Sn from 2.56 to 3.73 Å and S–Sn from 2.56 to 3.74 Å. The sheet bends by 0.2 Å across the cell.", "transition": "(+2/0)", "above_the_valence_band_eV": {"HSE06": 0.08, "screened hybrid": 0.51, "r²SCAN+rVV10": -0.37}}]}, "formation_energy_eV_per_formula_unit": {"HSE06": -1.36, "r²SCAN+rVV10": -1.38, "rev-vdW-DF2": -1.11}}, "formation_energy_when_neutral_eV": {"caution": "Some of these results are doubtful; see the notes after them.", "from fcc Pb": {"HSE06": 0.67, "r²SCAN+rVV10": 0.62, "rev-vdW-DF2": 0.14, "r²SCAN+rVV10 in VASP": 0.6}, "notes_on_the_results": {"caution": ["The defect overlaps its images, so this value depends on the cell's size. In r²SCAN+rVV10 it moves by +0.24 eV from Γ to the zone's boundary. At the charge 0, r²SCAN+rVV10 has another shape or spin than HSE06, and rev-vdW-DF2 starts from that."]}}, "energy_released_as_the_free_neutral_atom_joins_the_sheet_eV": {"HSE06": 2.11, "r²SCAN+rVV10": 2.48, "rev-vdW-DF2": 3.01}, "charge_with_the_Fermi_level_at_mid_gap": {"HSE06": "+2 or +1", "screened hybrid": "+2 or +1", "r²SCAN+rVV10": "+1", "rev-vdW-DF2": "+1"}, "charges_stable_within_the_gap": {"HSE06": [2, 1, 0], "screened hybrid": [2, 1, 0]}, "charge_transition_levels": [{"transition": "(+2/+1)", "from_the_vacuum_eV": {"HSE06": -6.18, "screened hybrid": -6.21, "r²SCAN+rVV10": -6.36, "rev-vdW-DF2": -6.59, "r²SCAN+rVV10 with spin–orbit coupling": -6.41, "r²SCAN+rVV10 in VASP": -6.37}, "above_the_valence_band_eV": {"HSE06": 1.26, "screened hybrid": 1.82, "r²SCAN+rVV10": 0.76, "rev-vdW-DF2": 0.35, "r²SCAN+rVV10 with spin–orbit coupling": 0.7}, "below_the_conduction_band_eV": {"HSE06": 1.27, "screened hybrid": 1.77, "r²SCAN+rVV10": 1.2, "rev-vdW-DF2": 1.13, "r²SCAN+rVV10 with spin–orbit coupling": 1.25}}, {"transition": "(+1/0)", "caution": "Some of these results are doubtful; see the notes after them.", "from_the_vacuum_eV": {"HSE06": -5.73, "screened hybrid": -5.83, "r²SCAN+rVV10": -5.73, "rev-vdW-DF2": -6.0, "r²SCAN+rVV10 with spin–orbit coupling": -5.75, "r²SCAN+rVV10 in VASP": -5.74}, "above_the_valence_band_eV": {"HSE06": 1.71, "screened hybrid": 2.2, "r²SCAN+rVV10": 1.38, "rev-vdW-DF2": 0.95, "r²SCAN+rVV10 with spin–orbit coupling": 1.36}, "below_the_conduction_band_eV": {"HSE06": 0.81, "screened hybrid": 1.39, "r²SCAN+rVV10": 0.57, "rev-vdW-DF2": 0.54, "r²SCAN+rVV10 with spin–orbit coupling": 0.6}, "notes_on_the_results": {"caution": ["The defect overlaps its images, so this value depends on the cell's size. In r²SCAN+rVV10 it moves by +0.16 eV from Γ to the zone's boundary. At the charge 0, r²SCAN+rVV10 has another shape or spin than HSE06, and rev-vdW-DF2 starts from that."]}}], "agreement_of_the_methods": "HSE06, r²SCAN+rVV10 and rev-vdW-DF2 agree on the sign of the formation energy from the elements, and span 0.53 eV, or 79% of the largest. HSE06, screened hybrid, r²SCAN+rVV10 and rev-vdW-DF2 agree on its charge at mid-gap, though a level lies close to there. From the vacuum, the 4 functionals' (+2/+1) levels span 0.41 eV, or 16% of HSE06's gap. From the vacuum, the 4 functionals' (+1/0) levels span 0.27 eV, or 11% of HSE06's gap.", "states": [{"charge": 2, "method": "HSE06", "net_spin_μB": 0, "structure": "One Pb lies 1.86 Å beyond the sheet's outer plane of atoms, in line with a site of S on the sheet's far side along the normal, with 3 S at 2.73 Å.", "Bader_charges_e": ["Pb +1.17"], "one_electron_levels_in_the_gap_eV": {"HSE06": ["2.30: empty, 61% on S, 33% on Sn, 6% on Pb"], "r²SCAN+rVV10 with spin–orbit coupling": ["1.67 (×2): empty"]}, "charge_correction_eV": 2.74, "nearest_atoms": ["Pb 0.00 0.00 3.35", "S 0.00 -2.06 1.56", "S -1.79 1.03 1.56", "S 1.79 1.03 1.56", "Sn 1.85 -1.07 0.03", "Sn 0.00 2.14 0.03", "Sn -1.85 -1.07 0.03"], "next_states_found": [{"higher_by_eV": {"HSE06": 0.19}, "net_spin_μB": 0, "structure": "One Pb lies 1.86 Å beyond the sheet's outer plane of atoms, in line with a site of Sn along the normal, with 3 S at 2.75 Å."}]}, {"charge": 1, "method": "HSE06", "net_spin_μB": 1, "structure": "One Pb lies 1.82 Å beyond the sheet's outer plane of atoms, in line with a site of S on the sheet's far side along the normal, with 3 S at 2.72 Å.", "largest_moments_μB": ["Pb 0.10", "Sn 0.06", "Sn 0.06", "Sn 0.06"], "Bader_charges_e": ["Pb +1.08"], "one_electron_levels_in_the_gap_eV": {"HSE06": ["2.05: up, filled, 60% on S, 32% on Sn, 8% on Pb", "2.28: down, empty, 61% on S, 33% on Sn, 6% on Pb"], "r²SCAN+rVV10 with spin–orbit coupling": ["1.60: filled", "1.69: empty"]}, "charge_correction_eV": 0.77, "nearest_atoms": ["Pb 0.00 0.00 3.25", "S 1.79 1.03 1.48", "S 0.00 -2.06 1.48", "S -1.78 1.03 1.48", "Sn 1.87 -1.08 -0.06", "Sn 0.00 2.15 -0.06", "Sn -1.86 -1.08 -0.06"], "next_states_found": [{"higher_by_eV": {"HSE06": 0.15}, "net_spin_μB": 1, "structure": "One Pb lies 1.74 Å beyond the sheet's outer plane of atoms, in line with a site of Sn along the normal, with 3 S at 2.72 Å."}]}, {"charge": 0, "method": "HSE06", "net_spin_μB": 0, "structure": "One Pb lies 1.20 Å beyond the sheet's outer plane of atoms, in line with a site of Sn along the normal, with 3 S at 2.81 Å and 1 Sn at 2.94 Å. Of the host's atoms, these have drawn apart: S–Sn from 2.56 to 3.29 Å (×3). The sheet bends by 0.2 Å across the cell.", "Bader_charges_e": ["Pb +0.97"], "one_electron_levels_in_the_gap_eV": {"HSE06": ["1.05: filled, 69% on S, 27% on Sn, 5% on Pb"], "r²SCAN+rVV10 with spin–orbit coupling": ["1.61 (×2): filled"]}, "nearest_atoms": ["Pb 0.00 0.00 2.80", "S 2.28 -1.32 1.82", "S -2.28 -1.32 1.82", "S 0.00 2.64 1.82", "Sn 0.00 0.00 -0.15"], "next_states_found": [{"higher_by_eV": {"HSE06": 0.16}, "net_spin_μB": 0, "structure": "One Pb lies 1.79 Å beyond the sheet's outer plane of atoms, in line with a site of S on the sheet's far side along the normal, with 3 S at 2.70 Å."}, {"higher_by_eV": {"HSE06": 0.4}, "net_spin_μB": 2, "structure": "One Pb lies 1.78 Å beyond the sheet's outer plane of atoms, in line with a site of S on the sheet's far side along the normal, with 3 S at 2.69 and 2.71 (×2) Å."}]}], "lowest_neutral_shapes_of_the_search": [{"method": "r²SCAN+rVV10, roughly, in the small cell", "above_the_lowest_eV": 0.0, "net_spin_μB": 0, "structure": "One Pb lies 1.19 Å beyond the sheet's outer plane of atoms, in line with a site of Sn along the normal, with 3 S at 2.79 Å and 1 Sn at 2.96 Å. Of the host's atoms, these have drawn apart: S–Sn from 2.57 to 3.27 Å and S–Sn from 2.57 to 3.29 Å (×2)."}, {"method": "r²SCAN+rVV10, roughly, in the small cell", "above_the_lowest_eV": 0.1, "net_spin_μB": 0, "structure": "One Pb lies 1.60 Å beyond the sheet's outer plane of atoms, in line with a site of Sn along the normal, with 3 S at 2.71 Å. Of the host's atoms, these have drawn apart: S–Sn from 2.57 to 3.03 Å and S–Sn from 2.57 to 3.08 Å (×2)."}, {"method": "r²SCAN+rVV10, roughly, in the small cell", "above_the_lowest_eV": 0.17, "net_spin_μB": 0, "structure": "One Pb lies 1.80 Å beyond the sheet's outer plane of atoms, in line with a site of S on the sheet's far side along the normal, with 3 S at 2.68 and 2.70 (×2) Å."}], "run_times": ["r²SCAN+rVV10 single point in our DFT code (36 atoms): 12 s on 4 vCPUs (AMD EPYC).", "r²SCAN+rVV10 rough relaxations of the search, up to eight in turn, in our DFT code, 18 runs (37 atoms): 29 to 1,423 s each on 4 vCPUs (AMD EPYC 9755).", "relaxations with a learned potential, and not DFT (37 atoms): 4 s on one shared H100.", "r²SCAN+rVV10 single point in our DFT code, 5 runs (108 to 109 atoms): 27 to 143 s each on 16 vCPUs (AMD EPYC, AMD EPYC 9755).", "r²SCAN+rVV10 relaxation in our DFT code, 18 runs (109 atoms): 130 to 385 s each on 16 vCPUs (AMD EPYC 9755).", "HSE06 single point in our DFT code (108 atoms): 14 s on one H100.", "HSE06 relaxation in our DFT code, 8 runs (109 atoms): 12 to 23 s each on one H100.", "HSE06 search for a lower electronic state in our DFT code, 3 runs (109 atoms): 25 to 31 s each on one H100.", "r²SCAN+rVV10 search for a lower electronic state in our DFT code, 4 runs (109 atoms): 209 to 336 s each on 16 vCPUs (AMD EPYC 9755).", "screened hybrid single point in our DFT code (108 atoms): 26 s on one H200.", "screened hybrid single point with a search for a lower electronic state in our DFT code, 3 runs (109 atoms): 31 to 76 s each on one H100.", "rev-vdW-DF2 single point in our DFT code (108 atoms): 23 s on 16 vCPUs (AMD EPYC).", "rev-vdW-DF2 relaxation with a search for a lower electronic state in our DFT code, 3 runs (109 atoms): 120 to 280 s each on 16 vCPUs (AMD EPYC 9755).", "r²SCAN+rVV10 spin–orbit single point in our DFT code (108 atoms): 13 s on one H200.", "r²SCAN+rVV10 spin–orbit single point with a search for a lower electronic state in our DFT code, 3 runs (109 atoms): 11 to 25 s each on one H100."]}